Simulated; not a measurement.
{"formula": "Sc2MnRh5B2", "space_group": "P4/mbm", "property": "magnetic moments under pressure", "method": {"name": "r²SCAN, from cells of slightly less and more volume with the shape and atoms relaxed, at 0 K", "program": "dft", "known_error": "In our tests of r²SCAN on three strongly magnetic metals, the net moment's fall with pressure was within 12% of the measured one in two of them, but three times too small in YFe₂, and in 29 crystals whose d ln m/d ln V was 1 or more, another meta-GGA found no magnetic order in half, and typically differed by a factor of two in the rest."}, "notes": ["The remaining notes are on the crystal's structure and ground state.", "r²SCAN can give a metal moments that are too large, or that the real one lacks, and can choose the wrong order."], "caution": "The crystal's structure or ground state is in some doubt; see the notes after the results.", "structure": {"cell": {"a": 9.33, "c": 3.046}, "sites": [["Sc", "4g", 0.1757, 0.6757, 0], ["Mn", "2a", 0, 0, 0], ["Rh", "2c", 0, 0.5, 0.5], ["Rh", "8j", 0.0707, 0.2189, 0.5], ["B", "4g", 0.3752, 0.8752, 0]], "relaxed_in": "r²SCAN", "starting_structure": "a measured one from the Crystallography Open Database"}, "values": {"log_moment_slope_with_log_volume": 0.42, "hydrostatic_bulk_modulus_GPa": 198}, "ground_state": {"method": "r²SCAN", "program": "dft", "energy_above_hull_meV_per_atom": 0, "magnetic_order": "ferromagnetic", "kind_of_order_is_decided_in_this_method": false}, "notes_on_the_results": {"notes": ["With 2% less and more volume (steps of 0.02 in ln V), and the shape and atoms relaxed, in the same magnetic order, the pressure changes by +4.15 and −3.76 GPa, which is a bulk modulus of 198 GPa. Each 1% of volume changes a by 0.35% and c by 0.30%.", "The integral of the spin density's size, which is 0.57 μB per atom, changes by −0.86% when squeezed and by +0.83% when stretched, so d ln m/d ln V is 0.42. The net moment changes by −0.021 and +0.022 μB per formula unit.", "The remaining notes are on the crystal's structure and ground state.", "The magnetic order is undecided, since the lowest states are too close to rank with confidence."]}, "run_times": {"this_property": ["r²SCAN relaxation in a fixed cell, 5 runs (20 atoms, 324 k-points, spin-polarised): from 35 s (2 steps) to 78 s (4 steps) on 16 vCPUs (AMD EPYC), summing to 4.3 min."]}}